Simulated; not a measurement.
{"formula": "CdGe2O5", "space_group": "P-1", "property": "dielectric response", "method": {"name": "r²SCAN perturbation theory, at 0 K", "program": "dft", "known_error": "In our tests against measurements, in r²SCAN, electronic permittivities of main-group and closed-shell compounds were typically 4% too high (65 crystals), and static ones under 20 were 4% off (85, mostly measured at room temperature)."}, "notes": ["The indices and the reflectance, at normal incidence, hold well below the gap and above the vibrations, and the polarisability is by Clausius and Mossotti's relation. A single permittivity is a mean over directions, and the single index and the reflectance follow from the mean electronic permittivity. The principal indices are listed lowest first, and the birefringence is their spread.", "Tensors have x along a and y in the plane of a and b, and a Born tensor is that of the atom at its site's listed position, with a row for each direction of the field. An element's sites are numbered in the structure's order.", "The listed frequencies are harmonic, at Γ and transverse, with each degenerate set given once. Stability away from Γ wasn't calculated.", "The remaining notes are on the crystal's structure and ground state.", "The gap of an oxide of Zn, Cd, In or tetravalent Sn in r²SCAN is often half the real one."], "structure": {"cell": {"a": 5.347, "b": 5.537, "c": 6.925, "alpha": 105.39, "beta": 102.05, "gamma": 106.88}, "sites": [["Cd", "2i", 0.3384, 0.6894, 0.2326], ["Ge", "1a", 0, 0, 0], ["Ge", "1b", 0, 0, 0.5], ["Ge", "2i", 0.3136, 0.6802, 0.749], ["O", "2i", 0.0645, 0.6765, 0.8799], ["O", "2i", 0.0848, 0.9441, 0.2513], ["O", "2i", 0.2767, 0.3546, 0.6006], ["O", "2i", 0.2907, 0.8734, 0.5878], ["O", "2i", 0.3767, 0.2199, 0.0503]], "relaxed_in": "r²SCAN", "starting_structure": "a calculated one from the Materials Project"}, "values": {"static_permittivity": 12.9, "electronic_permittivity": 3.88, "ionic_permittivity": 9.03, "refractive_index": 1.97, "principal_refractive_indices": [1.941, 1.97, 2.001], "birefringence": 0.06, "reflectance_below_the_gap": 0.107, "electronic_polarisability_Å3_per_formula_unit": 10.5, "static_permittivity_tensor": [[11.6, 0.4, -1.4], [0.4, 13.5, 0.6], [-1.4, 0.6, 13.6]], "electronic_permittivity_tensor": [[3.93, -0.09, 0.06], [-0.09, 3.85, 0.02], [0.06, 0.02, 3.87]], "born_charges_e": [{"site": "Cd", "mean": 2.53, "tensor": [[2.68, -0.04, 0.11], [-0.04, 2.51, 0.1], [0.03, 0.1, 2.4]]}, {"site": "Ge1", "mean": 4.26, "tensor": [[4.53, 0.01, -0.13], [0.06, 4.09, -0.21], [0.39, 0.16, 4.17]]}, {"site": "Ge2", "mean": 4.37, "tensor": [[4.13, -0.02, -0.12], [-0.08, 4.41, -0.01], [0.36, 0.31, 4.57]]}, {"site": "Ge3", "mean": 3.39, "tensor": [[3.39, -0.23, 0.13], [-0.24, 3.53, 0.15], [-0.17, -0.16, 3.23]]}, {"site": "O1", "mean": -2.05, "tensor": [[-2.36, 0.12, 0.44], [0.08, -1.97, -0.18], [0.34, -0.18, -1.84]]}, {"site": "O2", "mean": -2.05, "tensor": [[-1.84, 0.12, 0.32], [0.14, -1.69, 0.48], [0.24, 0.43, -2.62]]}, {"site": "O3", "mean": -2.01, "tensor": [[-1.74, 0, -0.17], [0.07, -2.6, -0.6], [-0.18, -0.65, -1.69]]}, {"site": "O4", "mean": -2.08, "tensor": [[-1.98, 0.38, -0.27], [0.39, -2.22, 0.43], [-0.28, 0.44, -2.04]]}, {"site": "O5", "mean": -2.03, "tensor": [[-2.48, -0.35, -0.43], [-0.39, -1.82, -0.26], [-0.37, -0.22, -1.81]]}], "infrared_active_frequencies_cm-1": [84, 128, 144, 176, 211, 233, 252, 263, 299, 300, 307, 325, 329, 363, 430, 449, 471, 478, 555, 705, 738, 751, 808, 826], "permittivity_that_each_adds": [1.75, 0.83, 0.37, 0.26, 0.15, 0.18, 0.44, 0.54, 0.91, 0.43, 0.1, 0.28, 0.41, 0.42, 0.66, 0.12, 0.02, 0.28, 0.13, 0.31, 0.2, 0.2, 0.02, 0.0], "other_optical_frequencies_cm-1": [69, 87, 114, 140, 193, 198, 243, 269, 293, 332, 355, 382, 455, 476, 495, 542, 654, 712, 746, 828, 869], "highest_polar_longitudinal_frequency_cm-1": 846}, "ground_state": {"method": "r²SCAN", "program": "dft", "energy_above_hull_meV_per_atom": 7, "magnetic_order": "none"}, "notes_on_the_results": {"notes": ["Of the 9.03 that the ions add to the mean permittivity, 1.75 comes from the vibration at 84 cm⁻¹ (kinetic energy 62% Cd, 24% Ge and 13% O), 0.91 from that at 299 cm⁻¹ (56% Ge and 42% O) and 0.83 from that at 128 cm⁻¹ (57% Cd, 25% Ge and 18% O). The polar vibrations' mean frequency, weighted by what each adds and taken over inverse squares, is 154 cm⁻¹.", "The lowest optical vibration's kinetic energy is 94% Cd, and the highest one's 93% O.", "The structure's symmetry forbids piezoelectricity."]}, "run_times": {"this_property": ["r²SCAN DFPT Γ-point phonons, permittivity and Born charges with their ground state (16 atoms, 100 k-points, further k-points of its own for the field's response): 2.5 min on 16 vCPUs (AMD EPYC)."]}}